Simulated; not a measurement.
{"formula": "GdB6", "space_group": "Pm-3m", "property": "the elastic constants, and the bulk, shear and Young's moduli", "method": {"name": "small strains, starting from the crystal as relaxed in r²SCAN", "program": "our DFT code", "run_in": "r²SCAN", "as_run": ["Our DFT code strained the relaxed crystal, in r²SCAN."], "in_general": "The cell is strained slightly along each independent direction, its atoms are relaxed, and the elastic constants are read from the stresses, in the ground state's own method and magnetic order. The moduli are Hill's means for a dense polycrystal at 0 K. They say how a perfect crystal gives at first, and nothing of when it yields or breaks. Our DFT code, VASP or ABINIT gives the forces and stresses, and our own scripts fit the constants to them. Outside our DFT code they also relax the atoms, and they correct VASP's stress for its cutoff."}, "notes": ["Our DFT code strained the relaxed crystal, in r²SCAN."], "caution": "Some of these results are doubtful; see the notes after them.", "structure": {"cell": {"a": 4.1}, "sites": [["Gd", "1a", 0, 0, 0], ["B", "6f", 0.1991, 0.5, 0.5]], "relaxed_in": "r²SCAN", "starting_structure": "a measured one from the Crystallography Open Database"}, "values": {"bulk_modulus_in_GPa": 179, "shear_modulus_in_GPa": 103, "Young's_modulus_in_GPa": 259}, "notes_on_the_results": {"notes": ["Elastic constants in GPa (atoms relaxed under strains of about 2%, averaged over magnetic domains): C₁₁ = 489, C₁₂ = 23.9, C₄₄ = 55.4.", "A polycrystal, by Hill's mean: bulk modulus 179 GPa, shear modulus 103 GPa, Young's modulus 259 GPa, Poisson's ratio 0.26. The crystal is so anisotropic that the mean is only a rough guide, since Reuss's and Voigt's bounds put the shear modulus between 79.7 and 126 GPa."]}, "run_times": {"this_calculation": ["Our DFT code, r²SCAN relaxation in a fixed cell for the elastic constants, 5 runs (14 atoms, 2,448 k-points, spin-polarised): from 65 s (3 steps) to 6.2 min (5 steps) on 16 vCPUs, summing to 18 min."]}}